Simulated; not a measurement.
{"formula": "Li2ZrF6", "space_group": "C2/c", "property": "band gap under pressure", "method": {"name": "r²SCAN, from cells of slightly less and more volume with the shape and atoms relaxed, at 0 K", "program": "dft", "known_error": "In our tests of r²SCAN on nine mostly stiff crystals without moments, the gap's dE/d ln V was on average 1.0 eV from the measured one and its dE/dP 7 meV per GPa, though a soft crystal's error per GPa can be many times that."}, "notes": ["The remaining notes are on the crystal's structure and ground state.", "The gap of a halide in r²SCAN is typically 25 to 35% too narrow, by our tests."], "caution": "Some of these results are doubtful; see the notes after them.", "structure": {"cell": {"a": 10.033, "b": 7.813, "c": 5.101, "beta": 113.93}, "sites": [["Li", "8f", 0.2145, 0.0815, 0.4064], ["Zr", "4e", 0, 0.6823, 0.25], ["F", "8f", 0.1222, 0.4507, 0.1482], ["F", "8f", 0.1276, 0.124, 0.0024], ["F", "8f", 0.1267, 0.2413, 0.5503]], "relaxed_in": "r²SCAN", "starting_structure": "a calculated one from the Materials Project"}, "values": {"gap_slope_with_pressure_meV_per_GPa": null, "gap_slope_with_log_volume_eV": null, "least_direct_gap_slope_with_log_volume_eV": null, "hydrostatic_bulk_modulus_GPa": 72.7}, "ground_state": {"method": "r²SCAN", "program": "dft", "energy_above_hull_meV_per_atom": 37, "band_gap_eV": 6.38, "magnetic_order": "none"}, "notes_on_the_results": {"notes": ["With 2% less and more volume (steps of 0.02 in ln V), and the shape and atoms relaxed, the pressure changes by +1.66 and −1.25 GPa, which is a bulk modulus of 72.7 GPa. Each 1% of volume changes a by 0.41%, b by 0.41% and c by 0.13%, and the angles too.", "The r²SCAN gap changes by −2 meV when squeezed and by +35 meV when stretched. Those make no single slope. The squeezed side alone gives a dE/d ln V of 0.11 eV and the stretched side 1.74, and neither counts as a result.", "The least direct gap changes by −2 meV when squeezed and by +35 meV when stretched. Those make no single slope. The squeezed side alone gives a dE/d ln V of 0.08 eV and the stretched side 1.74, and neither counts as a result.", "The remaining notes are on the crystal's structure and ground state.", "The crystal lies 37 meV per atom above another structure of this formula, a measured one (COD 8100295) in space group P2_1/c."]}, "run_times": {"this_property": ["r²SCAN relaxation in a fixed cell, 9 runs (18 atoms, 224 k-points): from 13 s (2 steps) to 23 s (6 steps) on 16 vCPUs (AMD EPYC), summing to 2.5 min.", "r²SCAN single point with band energies, 3 runs (18 atoms, 60 k-points): from 5 s (bands at 67 k-points) to 7 s (bands at 65 k-points) on 16 vCPUs (AMD EPYC), summing to 17 s.", "Together these used 44 vCPU-minutes."]}}